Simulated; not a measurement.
{"formula": "Y4Hf3O12", "space_group": "P-1", "property": "point defect", "of": {"defect": "interstitial Y"}, "method": {"name": "r²SCAN supercell at one k-point, searched from several starting structures in PBEsol, corrected for its size, and set against HSE06's band edges", "program": "VASP 6.6.1, with our DFT code for the band edges and the permittivity, and pydefect 0.10.1 for the correction"}, "notes": ["Charges from +3 to −3 were calculated, in a supercell of 114 atoms whose images lie 9.7 Å apart. There, at one mean-value k-point, away from Γ, VASP relaxed 21 defect structures with PBEsol, and then, with r²SCAN, the best at each charge that the defect held. A relaxation stops, often at its first step in the second functional, once it is predicted to gain under 4 meV more in the first or 8 meV in the second, and that gain is counted. One that runs out of steps may have up to 50 meV left. The size correction (after Kumagai and Oba) uses a static permittivity of 17 to 21 by axis.", "The remaining notes are on the crystal's structure and ground state.", "The gap in r²SCAN is typically 20 to 30% too narrow, by our tests."], "caution": "Some of these results are doubtful; see the notes after them.", "values": {"host_band_gap_eV": 6.12, "stable_charges": [3, 1, 0], "further_charges_may_be_stable": true, "transition_levels": [{"charges": "+3/+1", "above_valence_band_eV": 4.65, "below_conduction_band_eV": 1.47}, {"charges": "+1/0", "above_valence_band_eV": 5.37, "below_conduction_band_eV": 0.75}], "formation_energy_with_fermi_level_at_valence_band_top_eV": {"+3": -8.37, "+2": -3.72, "+1": 0.93, "0": 6.3}, "formation_energy_with_fermi_level_in_mid_gap_eV": 0.81, "growth_for_these_energies": {"favours_the_defect": "most", "chemical_potentials_from_elements_at_0_K_eV": {"Y": -1.04}, "in_equilibrium_with": ["solid Y₂O₃ from the Materials Project", "solid Hf₆O (structure by analogy)"]}, "opposite_growth": {"chemical_potentials_from_elements_at_0_K_eV": {"Y": -8.07}, "in_equilibrium_with": ["O₂ gas at 1000 K and 1 bar", "solid Y₂Hf₄O₁₁ from our own calculations"], "adds_to_formation_energy_eV": 7.04}, "unpaired_electrons": {"+3": 0, "+1": 2, "0": 1}, "capture_of_a_carrier": {"charge_before": 1, "captures": "hole", "zero_phonon_line_eV": 4.65, "relaxation_energy_eV": 0.83, "mean_phonon_energy_meV": 59, "huang_rhys_factor": null, "classical_barrier_to_nonradiative_capture_eV": 4.41, "emission_peak_if_radiative_eV": 3.82, "emission_width_at_300_K_eV": 0.58}}, "structure": {"cell": {"a": 6.336, "b": 6.432, "c": 12.714, "alpha": 99.26, "beta": 99.21, "gamma": 99.31}, "sites": [["Y", "2i", 0.1139, 0.1332, 0.4016], ["Y", "2i", 0.1909, 0.3888, 0.6822], ["Y", "2i", 0.2045, 0.3902, 0.1815], ["Y", "2i", 0.358, 0.6951, 0.9483], ["Hf", "2i", 0.1073, 0.1426, 0.9055], ["Hf", "2i", 0.3525, 0.6708, 0.4476], ["Hf", "2i", 0.4911, 0.9929, 0.7467], ["O", "2i", 0.0647, 0.8337, 0.9622], ["O", "2i", 0.0698, 0.4129, 0.8426], ["O", "2i", 0.0916, 0.8182, 0.4615], ["O", "2i", 0.0952, 0.4338, 0.343], ["O", "2i", 0.1796, 0.0545, 0.7165], ["O", "2i", 0.1851, 0.0328, 0.2039], ["O", "2i", 0.3132, 0.402, 0.028], ["O", "2i", 0.3287, 0.423, 0.534], ["O", "2i", 0.4223, 0.076, 0.9046], ["O", "2i", 0.4263, 0.7005, 0.2944], ["O", "2i", 0.4273, 0.6835, 0.7783], ["O", "2i", 0.476, 0.1161, 0.4106]], "relaxed_in": "r²SCAN", "starting_structure": "a guess, made by putting other elements into another crystal's structure, and relaxing or resizing it with learned potentials"}, "ground_state": {"method": "r²SCAN", "program": "our DFT code", "energy_above_hull_meV_per_atom": 10, "magnetic_order": "none"}, "notes_on_the_results": {"notes": ["Aligned by the mean electrostatic potential, HSE06's valence-band top lies 0.73 eV below r²SCAN's, and its conduction-band bottom 0.34 eV above r²SCAN's, whose gap is 5.05 eV with the supercell's settings. These values leave out spin–orbit coupling, which hardly changes the ground state's gap. Unless it is said below, a deep level stays put while those edges move, so its depth changes by that edge's shift.", "The level (+3/+1) takes more than one electron at once, but there the charge +2 lies 0.00 eV higher, so near that a negative U isn't shown.", "At a charge of +3, it has 6 O at 2.15 to 2.20 Å. At a charge of +1, with two unpaired electrons and 61% of the atoms' spin on one Hf and one Y, it has 6 O at 2.18 to 2.40 Å. At a charge of 0, with one unpaired electron and 37% of the atoms' spin on one Y, it has 6 O at 2.21 to 2.33 Å. At a charge of −2, with three unpaired electrons and 58% of the atoms' spin on two Hf and five Y, it has 6 O at 2.19 to 2.36 Å, and one Hf atom has moved 0.7 Å away from it. At a charge of −3, with two unpaired electrons and 41% of the atoms' spin on one Y, it has 7 O at 2.19 to 2.52 Å.", "From its element at 0 K, whatever else that would form, it costs 1.04 eV less.", "At a charge of +1 the defect can capture a hole from the valence-band top, which frees 4.65 eV. The atoms then move, by 6.9 amu^½ Å in mass-weighted distance, and give 0.83 eV to phonons, so the emission peaks at 3.82 eV. Of that relaxation, 0.31 eV is the correction for the cell's size, mostly for the ions' polarisation beyond it. The motion and its forces are only those within the cell. By the forces that set off that motion, the phonons' mean energy is 59 meV, and so the Huang–Rhys factor is 14. That makes the band 0.52 eV wide at half its height in the cold, and 0.58 eV at 300 K. The two states' parabolas cross 4.4 eV up, which is the classical barrier to capture without light. Any error in HSE06's gap passes into these energies. This capture is at the level (+2/+1), 4.65 eV above the valence-band top and 1.47 eV below the conduction-band bottom. That isn't among the levels above, since the state at a charge of +2 misses being stable by 0.00 eV where it comes nearest. In that state, with one unpaired electron and 76% of the atoms' spin on one Y and two Hf, it has 6 O at 2.17 to 2.25 Å. Stiff modes rule the phonons' mean energy, and far softer ones the atoms' motion, so that Huang–Rhys factor can't be trusted. The hole is taken from its band's edge, though by this method it first traps itself in this crystal, by 0.72 eV, which would lower the zero-phonon line by as much. In our tests in GaN, this method's emission peaks were 0.15 to 0.9 eV too low.", "At a charge of −2, but for the move of the conduction-band bottom to HSE06's, electrons are bound hardly more deeply than in the perfect crystal, if at all, and may lie on the host. So that charge isn't counted. Whether a charge more negative than 0 is stable isn't known, since that turns on an energy that this method can't give.", "These numbers aren't settled, and are only for information. With the Fermi level at the valence-band top, the formation energy came out at 12.01 eV at a charge of −1, 17.65 eV at −2 and 23.39 eV at −3. Counted from the valence-band top, the runs put the level (0/−2) at 5.68 eV and the level (−2/−3) at 5.74 eV.", "O₂ is taken as no richer than at 1000 K and 1 bar, and all else is at 0 K. With the Fermi level less than 2.79 eV above the valence-band top its energy is below zero, so it would form until it had pushed the Fermi level back.", "Each charge's spin was chosen at a k-point that splits degenerate levels, and in PBEsol unless another came close there, so a higher one may be the true one. Only its likeliest places were calculated, so a lower one may have been missed. Only the nearest neighbours are listed, so longer bonds may be left out. Where Y has a partly filled d shell, its levels are less sure, since r²SCAN misplaces such a shell. HSE06 often makes so wide a gap too narrow, by a few tenths of an eV or, in the widest, by over 2 eV, so levels may lie further from one edge or both than is given, and one just inside the true gap may be missed. The edges' error also passes into the formation energies of charged states, and of those with a shallow or localised carrier.", "The remaining notes are on the crystal's structure and ground state.", "The crystal lies 10 meV per atom above another structure of this formula, one from our own calculations in space group P-1 too but with its atoms arranged differently."], "on_the_method": {"known_error": "This sort of defect wasn't checked systematically, but donors' levels deeper than 0.1 eV were 0.4 eV from measured ones on average, and anion vacancies' 0.6 eV; formation energies were 0.5 eV off for Schottky and Frenkel pairs, nearly all in halides, and a like calculation of neutral oxygen vacancies was 0.8 eV off."}}, "run_times": {"this_property": ["Our DFT code, r²SCAN single point (38 atoms, 24 k-points): 10 s on 16 vCPUs (AMD EPYC).", "Our DFT code, HSE06 single point with band energies (38 atoms, 12 k-points, bands at 6 k-points): 7.8 min on 16 vCPUs (AMD EPYC).", "Our DFT code, r²SCAN single point with band energies (38 atoms, 50 k-points, bands at 4 k-points): 20 s on 16 vCPUs (Intel Xeon).", "Our DFT code, r²SCAN DFPT Γ-point phonons, permittivity and Born charges with their ground state (38 atoms, 24 k-points, further k-points of its own for the field's response): 3.6 min on 16 vCPUs (AMD EPYC).", "pydefect, finite-size charge corrections, 28 runs: 2 to 3 s each on 4 vCPUs (AMD EPYC), summing to 67 s.", "Its runs, timed or not, include those on the perfect crystal, and any on an element, but not those behind its hull of competing phases."]}}